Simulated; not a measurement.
{"formula": "Mg2SiO4", "space_group": "Cmc2_1", "property": "point defect", "of": {"defect": "interstitial Si"}, "method": {"name": "r²SCAN supercell at one k-point, searched from several starting structures in PBEsol, relaxed in VASP, given its energies by single points in our DFT code, corrected for its size, and set against HSE06's band edges", "program": "VASP 6.6.1 for the supercells' structures, with our DFT code for their energies, our DFT code for the band edges and the permittivity, and pydefect 0.10.1 for the correction", "known_error": "This sort of defect wasn't checked systematically, but donors' levels deeper than 0.1 eV were 0.4 eV from measured ones on average, and anion vacancies' 0.6 eV; formation energies were 0.5 eV off for Schottky and Frenkel pairs, nearly all in halides, and a like calculation of neutral oxygen vacancies was 0.8 eV off. All those tests but the oxygen vacancies' had VASP's energies for the supercells, and not our DFT code's. The cells weren't relaxed again in our DFT code, which would usually change the energies only slightly. A capture's relaxation and emission peak are more sensitive to that."}, "notes": ["Charges from +4 to 0 were calculated, in a supercell of 112 atoms whose images lie 10.9 Å apart. There, at one mean-value k-point, away from Γ, VASP relaxed 19 defect structures with PBEsol, and then, with r²SCAN, the best at each charge that the defect held. A relaxation stops, often at its first step in the second functional, once it is predicted to gain under 4 meV more in the first or 8 meV in the second, and that gain is counted. One that runs out of steps may have up to 50 meV left. The size correction (after Kumagai and Oba) uses a static permittivity of 10.6 to 18.4 by axis.", "The remaining notes are on the crystal's structure and ground state.", "The gap in r²SCAN is typically 20 to 30% too narrow, by our tests."], "caution": "Some of these results are doubtful; see the notes after them.", "structure": {"cell": {"a": 2.765, "b": 9.376, "c": 9.366}, "sites": [["Mg", "4a", 0, 0.1091, 0], ["Mg", "4a", 0, 0.3613, 0.169], ["Si", "4a", 0, 0.373, 0.8143], ["O", "4a", 0, 0.0061, 0.253], ["O", "4a", 0, 0.2477, 0.361], ["O", "4a", 0, 0.2946, 0.642], ["O", "4a", 0, 0.4548, 0.9776]], "relaxed_in": "r²SCAN", "starting_structure": "a calculated one from the Materials Project"}, "values": {"host_band_gap_eV": 6.74, "stable_charges": [4, 2, 0], "further_charges_may_be_stable": true, "transition_levels": [{"charges": "+4/+2", "above_valence_band_eV": 2.86, "below_conduction_band_eV": 3.89}, {"charges": "+2/0", "above_valence_band_eV": 4.89, "below_conduction_band_eV": 1.85}], "formation_energy_with_fermi_level_at_valence_band_top_eV": {"+4": -8.28, "+3": -5.0, "+2": -2.57, "+1": 2.65, "0": 7.22}, "formation_energy_with_fermi_level_in_mid_gap_eV": 4.17, "growth_for_these_energies": {"favours_the_defect": "most", "chemical_potentials_from_elements_at_0_K_eV": {"Si": 0.0}, "in_equilibrium_with": ["the phases into which the crystal would decompose, in its place", "elemental Si"]}, "opposite_growth": {"chemical_potentials_from_elements_at_0_K_eV": {"Si": -7.13}, "in_equilibrium_with": ["the phases into which the crystal would decompose, in its place", "O₂ gas at 1000 K and 1 bar", "solid Mg₁₄Si₅O₂₄", "solid MgSiO₃ from the Materials Project"], "adds_to_formation_energy_eV": 7.13}, "capture_of_a_carrier": {"charge_before": 4, "captures": "electron", "zero_phonon_line_eV": 3.46, "relaxation_energy_eV": 3.29, "mean_phonon_energy_meV": null, "huang_rhys_factor": null, "classical_barrier_to_nonradiative_capture_eV": null, "emission_peak_if_radiative_eV": null, "emission_width_at_300_K_eV": null}}, "ground_state": {"method": "r²SCAN", "program": "our DFT code", "energy_above_hull_meV_per_atom": 208, "magnetic_order": "none"}, "notes_on_the_results": {"notes": ["Aligned by the mean electrostatic potential, HSE06's valence-band top lies 0.91 eV below r²SCAN's, and its conduction-band bottom 0.12 eV above r²SCAN's, whose gap is 5.71 eV with the supercell's settings. Unless it is said below, a deep level stays put while those edges move, so its depth changes by that edge's shift.", "The formation energies and levels are from single points in our DFT code with r²SCAN, at the same k-point, on the structures that VASP relaxed: the perfect cell's and the defect's at charges of +4, +3, +2, +1 and 0. The elements' energies are our DFT code's too, as the chemical potentials are. The structures, the spins, the orbitals that decide which states count and the relaxation that follows a capture are VASP's. So are r²SCAN's own gap and band edges above, and the energy by which the perfect crystal traps a carrier, which therefore compares only roughly with the energies here.", "The level (+4/+2) takes more than one electron at once (negative U), and there the charge +3 lies 0.43 eV higher. The level (+2/0) takes more than one electron at once (negative U), and there the charge +1 lies 0.33 eV higher.", "At a charge of +2, it has 4 O at 1.65 to 1.75 Å. At a charge of +4, it has 4 O at 1.59 to 1.62 Å. At a charge of 0, it has 3 O at 1.77 to 1.99 Å and 1 Si at 2.09 Å, and one Si atom has moved 0.8 Å away from it.", "Lower forms of this crystal don't count as competing phases. So where a listed phase is only such a form with defects in it, as judged by its atoms' distances to their neighbours, its energy is raised by this crystal's height above that form. These energies put the crystal 180 meV per atom above its competing phases of other formulas, so it is taken as level with them, which narrows the chemical potentials' range or fixes them.", "At a charge of +4 the defect can capture an electron from the conduction-band bottom, which frees 3.46 eV. The atoms then move, and give 3.29 eV to phonons, so the emission peaks at 0.17 eV. Of that relaxation, 0.57 eV is the correction for the cell's size, mostly for the ions' polarisation beyond it. The motion and its forces are only those within the cell. By the forces that set off that motion, the phonons' mean energy is 19 meV, and so the Huang–Rhys factor is 170. That makes the band 0.59 eV wide at half its height in the cold, and 0.99 eV at 300 K. The two states' parabolas cross 0.00 eV up, which is the classical barrier to capture without light. Any error in HSE06's gap passes into these energies. This capture is at the level (+4/+3), 3.29 eV above the valence-band top and 3.46 eV below the conduction-band bottom. That isn't among the levels above, since the state at a charge of +3 misses being stable by 0.43 eV where it comes nearest. In that state, with one unpaired electron and 92% of the atoms' spin on two Si and four O, it has 4 O at 1.63 to 1.69 Å. The atoms' path between the two charges isn't known, so the phonons' energy, the Huang–Rhys factor and the barrier can't be trusted. By these energies so much of what the capture frees goes to phonons that it would hardly give light, so its peak and width are only for information. The electron is taken from its band's edge, though by this method it first traps itself in this crystal, by 0.50 eV, which would lower the zero-phonon line by as much. In our tests in GaN, this method's emission peaks were 0.15 to 0.9 eV too low.", "No run was made at a negative charge, since the search stops where PBEsol shows no level of the defect's own for more electrons, so such a state isn't ruled out.", "O₂ is taken as no richer than at 1000 K and 1 bar, and all else is at 0 K. With the Fermi level less than 2.07 eV above the valence-band top its energy is below zero, so it would form until it had pushed the Fermi level back. No growth is in equilibrium with so unstable a crystal. Its own atoms' chemical potentials are on average 0.18 eV higher than those that are used, and one element's may be many times that, which would shift the formation energies, but not the levels.", "The size correction reaches 2.8 eV, so the energy at a charge of +4 and +3 is less sure. Each charge's spin was chosen at a k-point that splits degenerate levels, and in PBEsol unless another came close there, so a higher one may be the true one. Only its likeliest places were calculated, so a lower one may have been missed. Only the nearest neighbours are listed, so longer bonds may be left out. HSE06 often makes so wide a gap too narrow, by a few tenths of an eV or, in the widest, by over 2 eV, so levels may lie further from one edge or both than is given, and one just inside the true gap may be missed. The edges' error also passes into the formation energies of charged states, and of those with a shallow or localised carrier.", "The remaining notes are on the crystal's structure and ground state.", "The crystal lies 208 meV per atom above another structure of this formula, a measured one (COD 9014297) in space group Pnma."]}, "run_times": {"this_property": ["Our DFT code, r²SCAN single point (14 atoms, 80 k-points): 11 s on 4 vCPUs (AMD EPYC).", "Our DFT code, HSE06 single point with band energies (14 atoms, 40 k-points, bands at 1 k-point): 22 s on 16 vCPUs (AMD EPYC).", "Our DFT code, r²SCAN single point with band energies (14 atoms, 225 k-points, bands at 4 k-points): 17 s on 4 vCPUs (AMD EPYC).", "Our DFT code, r²SCAN DFPT Γ-point phonons, permittivity and Born charges with their ground state (14 atoms, 80 k-points, further k-points of its own for the field's response): 29 s on 16 vCPUs (AMD EPYC).", "pydefect, finite-size charge corrections, 20 runs: 2 to 3 s each on 4 vCPUs (AMD EPYC), summing to 49 s.", "Our DFT code, r²SCAN single point, 6 runs (1 k-point): from 25 s (113 atoms, charged cell) to 92 s (112 atoms) on 4 vCPUs (Intel Xeon), summing to 4.8 min.", "Its runs, timed or not, include those on the perfect crystal, and any on an element, but not those behind its hull of competing phases."]}}